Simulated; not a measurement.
{"formula": "Rh3VS4", "space_group": "P-43m", "property": "electric field gradients and quadrupole couplings", "method": {"name": "r²SCAN", "program": "dft", "known_error": "In our tests on 74 crystals, 83 quadrupole couplings of various elements lay typically 10% from the measured ones, and within 25% four times in five, though small ones can be far off."}, "notes": ["The gradients are for atoms at rest. Vzz is the tensor's principal value of largest size. A coupling is the size of eQVzz/h, for the isotope's tabulated quadrupole moment Q (Stone, IAEA, INDC(NDS)-0833, 2021)."], "caution": "Some of these results are doubtful; see the notes after them.", "values": {"sites": {"Rh": {"Vzz_1e21_V_per_m2": -2.44, "asymmetry": 0.0}, "V": {"Vzz_1e21_V_per_m2": 0.0}, "S": {"Vzz_1e21_V_per_m2": -10.9, "asymmetry": 0.0, "Vzz_axis": "along ⟨111⟩ (towards a neighbouring V)", "isotope": "33S", "quadrupole_coupling_size_MHz": 18.3, "highest_NQR_line_MHz": 9.14}}}, "structure": {"cell": {"a": 5.461}, "sites": [["Rh", "3c", 0, 0.5, 0.5], ["V", "1b", 0.5, 0.5, 0.5], ["S", "4e", 0.2661, 0.2661, 0.2661]], "relaxed_in": "r²SCAN", "starting_structure": "a calculated one from the Alexandria database"}, "ground_state": {"method": "r²SCAN", "program": "dft", "energy_above_hull_meV_per_atom": 148, "magnetic_order": "none"}, "notes_on_the_results": {"notes": ["Among the atoms of S, Vzz lies along 4 different directions.", "By Löwdin's projections, S's p orbital along the axis of Vzz holds 1.57 electrons, and the two across it 1.38 each on average. These counts move charge from anions to cations, so they compare only between sites with like neighbours, and to about 0.03 electron. In our tests an imbalance of under 0.2 electron followed the gradient poorly.", "At Rh, a coarser mesh of k-points may change the gradient by up to a quarter, or by 0.04 × 10²¹ V/m² where it is small."]}, "run_times": {"this_property": ["r²SCAN single point with electric field gradients, 2 runs (8 atoms): 25 s (1,372 k-points) and 31 s (2,916 k-points) on 4 vCPUs (AMD EPYC).", "r²SCAN single point (8 atoms, 9×9×9 k-mesh): 13 s on 4 vCPUs (AMD EPYC).", "Together these used 4.6 vCPU-minutes."]}}